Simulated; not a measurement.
{"formula": "Na4CrTi3S8", "space_group": "R3m", "property": "relaxed structure and formation energy", "method": {"name": "r²SCAN", "program": "dft", "known_error": "On compounds other than oxides and halides in our tests, it missed measured formation enthalpies by 0.06 eV per atom and volumes by 1.6% on average. Its competing phases and elements may have used any of our builds. Put on one zero, their energies agreed within 0.13 meV per atom in nine of ten, but about one magnetic run in fifty ended in another state."}, "notes": ["A learned potential took the relaxation's first steps, and DFT finished it. No distortion of lower symmetry was looked for, except any that an order of spins or orbitals brings, so the crystal may be unstable against one.", "The hull is built from a list of measured and predicted phases of these elements, in the same method. Most of those were relaxed by a learned potential and then loosely by DFT, which in a few left the potential's cell as it was.", "In our tests the cohesive energies of 22 transition metals missed by 0.4 eV per atom on average, and a compound carries its elements' errors in proportion.", "A label such as Na1 counts that element's sites, in the structure's order.", "The formation energy is relative to bcc Na, antiferromagnetic bcc Cr, ω-Ti (lower in r²SCAN than its usual form) and orthorhombic S₈.", "Our list of phases has no other structure of this formula, so none was compared.", "r²SCAN can choose the wrong magnetic order, or give one to a crystal that really has none."], "caution": "Some of these results are doubtful; see the notes after them.", "structure": {"cell": {"a": 7.156, "c": 19.735}, "sites": [["Na", "3a", 0, 0, 0], ["Na", "9b", 0.1597, 0.8403, 0.3279], ["Cr", "3a", 0, 0, 0.4962], ["Ti", "9b", 0.154, 0.846, 0.8292], ["S", "3a", 0, 0, 0.2275], ["S", "3a", 0, 0, 0.7519], ["S", "9b", 0.1641, 0.8359, 0.5674], ["S", "9b", 0.1698, 0.8302, 0.095]], "relaxed_in": "r²SCAN", "before_relaxation": {"source": "a calculated one from the Alexandria database", "space_group": "R-3m", "cell": {"a": 7.198, "c": 19.825}, "sites": [["Na", "3a", 0, 0, 0], ["Na", "9e", 0.5, 0, 0], ["Cr", "3b", 0, 0, 0.5], ["Ti", "9d", 0.5, 0, 0.5], ["S", "6c", 0, 0, 0.2374], ["S", "18h", 0.165, 0.835, 0.5687]]}}, "values": {"formation_energy_eV_per_atom": -1.503, "energy_above_hull_meV_per_atom": 12, "cohesive_energy_eV_per_atom": 4.35, "band_gap_eV": 0.18, "density_g_per_cm3": 3.1, "volume_Å3_per_atom": 18.24, "magnetic_order": "ferrimagnetic", "kind_of_order_is_decided_in_this_method": true, "net_moment_μB_per_formula_unit": 0.0, "dimensions_of_bonding": 3, "is_polar": true, "nearest_neighbours_Å": {"Cr–S": 2.43, "Ti–S": 2.44, "Na–S": 2.8}, "neighbours": {"Na1": "6 S (3 at 2.82 and 3 at 2.87 Å) [NaS₆ octahedron, angles 79 to 100°]", "Na2": "6 S (4 at 2.80 and 2 at 2.82 Å) [NaS₆ octahedron, angles 77 to 105°]", "Cr": "6 S (3 at 2.43 and 3 at 2.47 Å) [CrS₆ octahedron]", "Ti": "6 S at 2.44 to 2.57 Å [TiS₆ octahedron, angles 82 to 95°]", "S1": "3 Ti at 2.57 Å and 3 Na at 2.80 Å", "S2": "3 Ti at 2.44 Å and 3 Na at 2.80 Å", "S3 and S4": "2 Ti at 2.46 to 2.54 Å, 1 Cr at 2.43 to 2.47 Å and 3 Na at 2.80 to 2.87 Å"}, "shortest_distances_of_other_pairs_Å": {"Ti–Ti": 3.31, "Na–Na": 3.43, "Cr–Ti": 3.58, "Na–Cr": 3.87, "Na–Ti": 3.87}, "lowest_mixture_of_other_formulas": [{"formula": "NaTiS2", "space_group": "R-3m", "share_of_atoms": 0.75, "formation_energy_eV_per_atom": -1.597, "structure_is_from": "the Materials Project"}, {"formula": "NaCrS2", "space_group": "R-3m", "share_of_atoms": 0.25, "formation_energy_eV_per_atom": -1.269, "structure_is_from": "the Materials Project"}], "energy_above_that_mixture_meV_per_atom": 12}, "notes_on_the_results": {"notes": ["The crystal's relaxation began in space group R-3m with 16 atoms in the primitive cell, and didn't keep that symmetry.", "Through its 6 S, Na1 shares edges with 6 Na and 6 Ti, and corners with 6 Cr. Through its 6 S, Na2 shares edges with 6 Na, 2 Cr and 4 Ti, and corners with 6 Ti. Through its 6 S, Cr shares edges with 6 Na and 6 Ti, and corners with 6 Na. Through its 6 S, Ti shares edges with 6 Na, 2 Cr and 4 Ti, and corners with 6 Na.", "Against the structure on which the magnetic orders were first compared, the lowest one's relaxation shifts atoms by up to 0.16 Å.", "Whether the band gap is direct is left open, since the calculated cell is nearly 4 copies of a smaller one, whose bands it folds together.", "Calculated moments can open a gap as narrow as this crystal's in one that is really a metal, as r²SCAN's do in TaSe₂, though a real gap may also be wider."]}, "run_times": {"relaxation_and_ground_state": ["The learned potential PET-OMat, first guess at the structure, which DFT may not use (16 atoms): 8 s on 4 vCPUs (AMD EPYC).", "r²SCAN single point, 8 runs (16 atoms): from 14 s (50 k-points, spin-polarised, light settings) to 40 s (5×5×5 k-mesh, spin-polarised, light settings) on 4 vCPUs (Intel Xeon), summing to 3.1 min.", "r²SCAN single point, 18 runs (spin-polarised): from 9 s (32 atoms, 64 k-points, light settings) to 2.0 min (32 atoms, 72 k-points) on 16 vCPUs, summing to 13 min.", "r²SCAN relaxation, 3 runs (spin-polarised): from 24 s (16 atoms, 162 k-points, 6 steps) to 4.5 min (32 atoms, 75 k-points, 8 steps) on 16 vCPUs (Intel Xeon), summing to 5.8 min.", "r²SCAN single point with band energies, 3 runs (16 atoms, 135 k-points, spin-polarised): from 30 s (bands at 30 k-points) to 59 s (bands at 133 k-points) on 16 vCPUs (Intel Xeon), summing to 2.4 min.", "Together these used 5.9 vCPU-hours."]}}